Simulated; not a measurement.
{"formula": "NiS", "space_group": "P6_3/mmc", "property": "relaxed structure and ground state", "method": {"name": "PBE", "program": "dft", "in_general": "The crystal is relaxed with density functional theory in a plane-wave PAW code, using PBE, a GGA functional, with spin. DFT starts from a learned potential's guess (PET-MAD or PET-OMat) where that lies near the starting structure, and from the starting structure too where the guess goes far. A few collinear magnetic orders are tried wherever a moment survives, and the relaxation keeps the starting symmetry unless such an order lowers it. All this is at 0 K, for perfectly ordered crystals, without zero-point energy, spin–orbit coupling, a Hubbard U or long-range dispersion forces."}, "values": {"volume_Å3_per_atom": 13.38, "density_g_per_cm3": 5.63, "formation_energy_eV_per_atom": -0.275, "band_gap_eV": 0.0, "magnetic_order": "none"}, "structure": {"cell": {"a": 3.45, "c": 5.19}, "sites": [["Ni", "2a", 0, 0, 0], ["S", "2c", "1/3", "2/3", 0.25]], "relaxed_in": "PBE", "starting_structure": "a measured one from the Crystallography Open Database", "before_relaxation": {"space_group": "P6_3/mmc", "cell": {"a": 3.439, "c": 5.351}, "sites": [["Ni", "2a", 0, 0, 0], ["S", "2c", "1/3", "2/3", 0.25]]}}, "measured": ["Measured at 300 K: a = 3.439 Å and c = 5.351 Å (Trahan et al., Physical Review B, 1970; COD 9009240). The relaxed volume is 2.4% smaller."], "notes_on_the_results": {"notes": ["Relaxed NiS: space group P6_3/mmc, 4 atoms in the primitive cell, 13.38 Å³ per atom, 5.63 g/cm³", "Neighbours: Ni has 6 S at 2.38 Å and 2 Ni at 2.59 Å [NiS₆ octahedron, angles 87 to 93°]. S has 6 Ni at 2.38 Å.", "Formation energy: −0.275 eV per atom, from ferromagnetic fcc Ni (space group Fm-3m) and orthorhombic S₈ (space group Fddd).", "Magnetism: no moments. No lower state came from starting with parallel or opposed spins.", "Band gap (PBE): none, so it is a metal. The density of states at the Fermi level, averaged over about 0.1 eV, is 0.66 per eV per atom."]}, "run_times": {"this_calculation": ["PBE single point, 11 runs: from 4 s (4 atoms, 700 k-points, spin-polarised, light settings) to 10 s (8 atoms, 400 k-points, spin-polarised, light settings) on 4 vCPUs (AMD EPYC), summing to 62 s.", "PBE relaxation, 2 runs (4 atoms): 8 s (968 k-points, 6 steps) and 11 s (4,693 k-points, 4 steps) on 4 vCPUs (AMD EPYC).", "PBE single point with band energies (4 atoms, 1,152 k-points, bands at 304 k-points): 5 s on 4 vCPUs (AMD EPYC).", "Together these used 5.7 vCPU-minutes."]}}